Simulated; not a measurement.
{"formula": "InAl7N8", "space_group": "Cm", "property": "electric field gradients and quadrupole couplings", "method": {"name": "r²SCAN", "program": "dft", "known_error": "In our tests on 74 crystals, 83 quadrupole couplings of various elements lay typically 10% from the measured ones, and within 25% four times in five, though small ones can be far off."}, "notes": ["The gradients are for atoms at rest. Vzz is the tensor's principal value of largest size. A coupling is the size of eQVzz/h, for the isotope's tabulated quadrupole moment Q (Stone, IAEA, INDC(NDS)-0833, 2021). A site's number counts its element's sites in the structure's order.", "Spin–orbit coupling is left out, which can move the gradients at and beside In. In our tests it moved some heavy elements' by next to nothing, and Bi's in Bi₂Se₃ by over half.", "The remaining notes are on the crystal's structure and ground state.", "The gap in r²SCAN is typically 20 to 30% too narrow, by our tests."], "caution": "Some of these results are doubtful; see the notes after them.", "structure": {"cell": {"a": 10.17, "b": 6.314, "c": 7.463, "beta": 132.77}, "sites": [["In", "2a", 0, 0, 0], ["Al", "2a", 0.0872, 0, 0.6678], ["Al", "2a", 0.5007, 0, 0.0077], ["Al", "2a", 0.5767, 0, 0.6676], ["Al", "4b", 0.2497, 0.2528, 0.5039], ["Al", "4b", 0.3372, 0.2498, 0.1753], ["N", "2a", 0.2086, 0, 0.0022], ["N", "2a", 0.277, 0, 0.6696], ["N", "2a", 0.6919, 0, 0.0059], ["N", "2a", 0.7505, 0, 0.6437], ["N", "4b", 0.0273, 0.2674, 0.1858], ["N", "4b", 0.4389, 0.2528, 0.5055]], "relaxed_in": "r²SCAN", "starting_structure": "an ordered model of a disordered alloy, made by putting other elements into a structure from the Materials Project or the Crystallography Open Database and relaxing it with the learned potential PET-OMat"}, "values": {"sites": {"In": {"Vzz_1e21_V_per_m2": 2.61, "asymmetry": 0.34, "isotope": "115In", "quadrupole_coupling_size_MHz": 48.7, "highest_NQR_line_MHz": 8.04}, "Al1": {"Vzz_1e21_V_per_m2": -0.63, "asymmetry": 0.1, "Vzz_axis": "at 36° to its shortest bond (to N)", "isotope": "27Al", "quadrupole_coupling_size_MHz": 2.23, "highest_NQR_line_MHz": 0.669}, "Al2": {"Vzz_1e21_V_per_m2": 1.26, "asymmetry": 0.42, "Vzz_axis": "at 84° to its shortest bond (to N)", "isotope": "27Al", "quadrupole_coupling_size_MHz": 4.48, "highest_NQR_line_MHz": 1.3}, "Al3": {"Vzz_1e21_V_per_m2": 0.39, "asymmetry": 0.62, "Vzz_axis": "at 37° to its shortest bond (to N)", "isotope": "27Al", "quadrupole_coupling_size_MHz": 1.38, "highest_NQR_line_MHz": 0.388}, "Al4": {"Vzz_1e21_V_per_m2": 0.91, "asymmetry": 0.9, "Vzz_axis": "at 89° to its shortest bond (to N)", "isotope": "27Al", "quadrupole_coupling_size_MHz": 3.21, "highest_NQR_line_MHz": 0.863}, "Al5": {"Vzz_1e21_V_per_m2": -0.7, "asymmetry": 0.85, "Vzz_axis": "at 60° to its shortest bond (to N)", "isotope": "27Al", "quadrupole_coupling_size_MHz": 2.48, "highest_NQR_line_MHz": 0.672}, "N1": {"Vzz_1e21_V_per_m2": 1.46, "asymmetry": 0.11, "isotope": "14N", "quadrupole_coupling_size_MHz": 0.723, "highest_NQR_line_MHz": 0.563}, "N2": {"Vzz_1e21_V_per_m2": -0.63, "asymmetry": 0.31, "isotope": "14N", "quadrupole_coupling_size_MHz": 0.313, "highest_NQR_line_MHz": 0.259}, "N3": {"Vzz_1e21_V_per_m2": -0.31, "asymmetry": 0.74, "isotope": "14N", "quadrupole_coupling_size_MHz": 0.152, "highest_NQR_line_MHz": 0.142}, "N4": {"Vzz_1e21_V_per_m2": 1.7, "asymmetry": 0.03, "isotope": "14N", "quadrupole_coupling_size_MHz": 0.84, "highest_NQR_line_MHz": 0.636}, "N5": {"Vzz_1e21_V_per_m2": 1.47, "asymmetry": 0.45, "isotope": "14N", "quadrupole_coupling_size_MHz": 0.728, "highest_NQR_line_MHz": 0.628}, "N6": {"Vzz_1e21_V_per_m2": -0.52, "asymmetry": 0.64, "isotope": "14N", "quadrupole_coupling_size_MHz": 0.257, "highest_NQR_line_MHz": 0.233}}}, "ground_state": {"method": "r²SCAN", "program": "dft", "energy_above_hull_meV_per_atom": 46, "magnetic_order": "none"}, "notes_on_the_results": {"notes": ["By Löwdin's projections, Al2's p orbital along the axis of Vzz holds 0.43 electrons, and the two across it 0.45 each on average; Al4's p orbital along the axis of Vzz holds 0.44 electrons, and the two across it 0.45 each on average; Al5's p orbital along the axis of Vzz holds 0.45 electrons, and the two across it 0.44 each on average. These counts move charge from anions to cations, so they compare only between sites with like neighbours, and to about 0.03 electron. In our tests an imbalance of under 0.2 electron followed the gradient poorly.", "Where the asymmetry is near 1, Vzz's sign and axis say little."]}, "run_times": {"this_property": ["r²SCAN single point with electric field gradients (16 atoms, 245 k-points): 6 s on 16 vCPUs (AMD EPYC).", "r²SCAN single point (16 atoms, 245 k-points): 7 s on 16 vCPUs (AMD EPYC).", "Together these used 3.5 vCPU-minutes."]}}